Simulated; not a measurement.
{"formula": "Ni2ZrGa", "space_group": "Fm-3m", "property": "electron–phonon coupling and superconductivity", "method": {"name": "Harmonic phonons and their coupling to the electrons by linear response in r²SCAN, without spin–orbit coupling, and then the isotropic Eliashberg equations, with an assumed μ* of 0.13, the conventional value (arXiv:cond-mat/9604124), which we take at the phonons' root mean square energy", "program": "dft", "known_error": "In our tests on 39 superconductors it gave 0.3 to 5.5 times the measured transition temperature, and typically 1.3 times, on 20 its λ was typically 1.5 times the value inferred from experiment, and a few metals that hardly superconduct, or don't, got transitions of up to 12 K."}, "notes": ["The mesh of phonons stands for a supercell 13 Å wide. The electrons' smearing of 0.4 eV, with which the phonons were calculated, can hide a weak charge-density wave. For the sums over the Fermi surface, the phonons and their coupling were interpolated onto a much denser mesh.", "In our test, V and two compounds of Ni got three to five times their measured transitions, and other crystals that are rich in V, Cr or Ni may too.", "Our own script gets the gap at 0 K, which is Δ and not 2Δ, from the isotropic transition by Mitrović's fit, the coherence length from that gap, and the penetration depth from λ and the plasma energy, as means over directions for a crystal without defects.", "The remaining notes are on the crystal's structure and ground state.", "A real form can lie above another if it is made at high pressure or temperature. DFT can also misrank two forms, as r²SCAN puts rutile above anatase, and hcp Co above bcc."], "caution": "Some of these results are doubtful; see the notes after them.", "values": {"electron_phonon_coupling_lambda": 1.78, "lambda_by_the_element_that_moves": {"Ni": 1.18, "Zr": 0.42, "Ga": 0.18}, "three_lowest_branches_share_of_lambda_percent": 84, "most_strongly_coupled_share_of_the_zone_that_gives_half_of_lambda_percent": 25, "superconducting_temperature_K": 9.1, "superconducting_temperature_at_other_mu_star_K": {"0.10": 10, "0.16": 7.9}, "superconducting_temperature_anisotropic_K": 9.4, "superconducting_temperature_by_mcmillans_formula_K": 7.5, "superconducting_temperature_by_allen_and_dynes_formula_K": 8.8, "superconducting_gap_meV": 1.8, "gap_spread_percent": 38, "london_penetration_depth_nm": 78, "coherence_length_nm": 14, "sommerfeld_coefficient_with_phonon_enhancement_mJ_per_K2_per_mol_of_formula_units": 21, "states_of_both_spins_at_fermi_level_per_eV_per_atom": 0.79, "plasma_energy_eV": 4.2, "root_mean_square_fermi_speed_1e6_m_per_s": 0.35, "coupling_weighted_logarithmic_mean_phonon_energy_meV": 5.3, "coupling_weighted_root_mean_square_phonon_energy_meV": 9.3, "lambda_times_mean_square_phonon_energy_meV2": 150, "phonon_energy_below_which_half_of_lambda_lies_meV": 5.4, "highest_phonon_energy_meV": 28}, "measured": ["The measured electron–phonon coupling is 0.551, by McMillan's formula from the critical temperature, on a polycrystal (Winterlik et al., arXiv:0808.2356, 2008).", "The measured superconducting critical temperature is 2.87 K, from the electrical resistance, on a polycrystal (Winterlik et al., arXiv:0808.2356, 2008).", "The measured Sommerfeld coefficient is 17.3 mJ/K² per mole of formula units, below 4 K, from the heat capacity, on a polycrystal (Winterlik et al., arXiv:0808.2356, 2008).", "The coupling isn't measured directly. It is fitted to a tunnelling spectrum, or worked out from the critical temperature with an assumed Coulomb repulsion.", "A measured coefficient includes the enhancement of the electrons' mass by phonons and by spin fluctuations.", "Measured: Sommerfeld coefficient 4.33 mJ/(K² mol of atoms) (below 4 K, from the heat capacity, on a polycrystal).", "Measured: Sommerfeld coefficient 4.33 mJ/(K²·mol of atoms) (Heusler).", "Measured: electron–phonon coupling constant 0.551 (Heusler, by McMillan's formula, Coulomb constant set to 0.13).", "Measured: electron–phonon coupling constant 0.551 (polycrystal, by McMillan's formula, inverted McMillan formula from Tc and the Debye temperature).", "Measured: superconducting temperature 2.85 K (Heusler)."], "structure": {"cell": {"a": 6.063}, "sites": [["Ni", "8c", 0.25, 0.25, 0.25], ["Zr", "4a", 0, 0, 0], ["Ga", "4b", 0.5, 0.5, 0.5]], "relaxed_in": "r²SCAN", "starting_structure": "a measured one from the Crystallography Open Database"}, "ground_state": {"method": "r²SCAN", "program": "dft", "energy_above_hull_meV_per_atom": 66, "magnetic_order": "none"}, "notes_on_the_results": {"notes": ["The anisotropic transition temperature is from equations that let the gap vary over the Fermi surface, and follow the density of states away from the Fermi level. At a quarter of that temperature, the middle 90% of the states at the Fermi level have gaps of 1.30 to 1.99 meV, a spread of 38% of their mean.", "With an eighth of the points on the mesh for the Fermi surface, λ comes out within 1%, and the transition within 0.1 K. The full mesh's density of states is within 3% of the converged one. The phonons' own mesh wasn't refined. The phonons were calculated directly at none of the wavevectors that would double the primitive cell, so an instability there could be missed.", "Its λ is over 1.3, and one so large is often overstated. In our test, three compounds with one got about two to four times the λ that measurements give. Spin fluctuations are left out, and if they are strong here they would lower the transition, or remove it.", "The remaining notes are on the crystal's structure and ground state.", "The crystal lies 66 meV per atom above another structure of this formula, one from OQMD in space group P6_3/mmc."]}, "run_times": {"this_property": ["r²SCAN single point (4 atoms, 6×6×6 k-mesh): 5 s on 4 vCPUs (AMD EPYC).", "r²SCAN relaxation, 2 runs (4 atoms, 2 steps): 7 s (9×9×9 k-mesh) and 12 s (16×16×16 k-mesh) on 4 vCPUs (AMD EPYC).", "r²SCAN DFPT electron–phonon coupling with its ground state, Boltzmann resistivity and Eliashberg equations (4 atoms, 9×9×9 k-mesh, 3×3×3 q-mesh, 24×24×24 fine k- and q-mesh): 7.9 min on 16 vCPUs (AMD EPYC).", "Together these used 2.1 vCPU-hours."]}}